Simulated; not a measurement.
{"formula": "Ag2GeO2F2", "space_group": "C2/m", "property": "refractive index and optical absorption", "method": {"name": "r²SCAN by independent particles, moved to HSE06's gap, without excitons, local fields, phonons or spin–orbit coupling", "program": "dft", "known_error": "In our tests on 54 crystals with direct gaps over 1.2 eV, it missed the refractive index measured below the gap by 3% on average, while Abbe numbers were about a quarter too high, and absorption near the edge was often only half the measured."}, "notes": ["The onsets share the error of HSE06's gap. In our tests on 80 compounds of Cu or Ag, HSE06 missed the measured gap by 0.35 eV on average, and was usually too narrow.", "The remaining notes are on the crystal's structure and ground state.", "r²SCAN puts Cu's and Ag's filled d levels too high, so such a compound's gap is typically 0.8 to 1.5 eV too narrow, and can close."], "structure": {"cell": {"a": 10.661, "b": 2.803, "c": 6.484, "beta": 118.59}, "sites": [["Ag", "4i", 0.1542, 0, 0.6872], ["Ge", "2a", 0, 0, 0], ["O", "4i", 0.3996, 0, 0.0495], ["F", "4i", 0.1359, 0, 0.3203]], "relaxed_in": "r²SCAN", "starting_structure": "a calculated one from the Alexandria database"}, "values": {"refractive_index_at_long_wavelengths": 1.97, "electronic_permittivity": 3.87, "refractive_index_at_589_nm": 2.03, "refractive_index_at_589_nm_by_polarisation": {"nearly perpendicular to the bc plane": 2.01, "along b": 2.03, "at 8° from c": 2.06}, "birefringence_at_long_wavelengths": 0.045, "birefringence_at_589_nm": 0.052, "abbe_number": null, "onset_of_direct_absorption_at_1_per_μm_eV": 2.78, "onset_above_band_gap_eV": 0.64, "onset_of_direct_absorption_at_10_per_μm_eV": 4.19, "direct_absorption_at_589_nm_per_μm": 0, "efficiency_of_an_ideal_solar_cell_0.5_μm_thick_by_direct_absorption_percent": 6.4}, "ground_state": {"method": "r²SCAN", "program": "dft", "energy_above_hull_meV_per_atom": 32, "magnetic_order": "none"}, "notes_on_the_results": {"notes": ["Every transition is moved up by 1.19 eV, which makes the least direct gap 2.45 eV, as in HSE06. The band gap in HSE06 is 2.14 eV, and without phonons nothing is absorbed between the two.", "The transition across r²SCAN's least direct gap, at Γ, is forbidden or nearly so: its Kane energy 2|p|²/m is under 0.01 eV. The first transition at that point whose mean Kane energy is 1 eV or more lies 1.95 eV higher.", "Direct absorption that is under 1 per μm, but can still matter in a thick piece, begins at the least direct gap of 2.45 eV.", "Some polarisation reaches 1 per μm at 2.58 eV, and at 3.19 eV all of them do, a spread of 0.61 eV. The first polarisation lies at 5° from a and the last along b, 90° apart.", "Up to 9 eV, the mean ε₂, smoothed by 0.1 eV, has peaks of 3.0 at 8.2 eV and 3.3 at 8.7 eV.", "The mean index rises by 0.0731 from 656 to 486 nm, for an Abbe number of 14.1, which doesn't count, since the crystal absorbs at or near those wavelengths.", "Sunlight (AM1.5G) offers 11.7 mA/cm² above the band gap of 2.14 eV, of which a film 500 nm thick on a mirror, with no reflection at its front, absorbs 3.9 by direct transitions. With only the radiative loss of a perfect absorber with that gap, a film's efficiency would be 6.4%. With so indirect a gap a real film also absorbs with a phonon's help, as silicon does, and could be far more efficient."]}, "run_times": {"this_property": ["HSE06 single point with band energies (7 atoms, 225 k-points, bands at 5 k-points): 16 s on 16 vCPUs (AMD EPYC).", "r²SCAN single point with independent-particle optics (7 atoms, 200 k-points, 100-point k-mesh for the optics, 59 bands, k·p interpolation between the k-points): 28 s on 4 vCPUs (AMD EPYC).", "r²SCAN single point with independent-particle optics (7 atoms, 200 k-points, 1 k-point for the optics, 10 empty bands): 9 s on 4 vCPUs (AMD EPYC).", "Together these used 6.7 vCPU-minutes."]}}